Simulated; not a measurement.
{"formula": "NdRuSi2", "space_group": "P2_1/m", "property": "orbital make-up of the electronic states", "method": {"name": "r²SCAN, with Löwdin's projections of the states", "program": "our DFT code", "known_error": "In our tests on 61 crystals, our DFT code and VASP agreed within 0.05 eV on a centre and 1 point on a share nine times in ten, but another choice of orbitals often changes a share by 10 to 60% of itself, and typically moves a centre by 0.1 eV, or by 0.3 for an early metal's d and 0.7 for a metal's p."}, "notes": ["Our DFT code projects the states on free atoms' orbitals, made orthogonal by Löwdin's method, and our own script averages over energy, so counts and shares are approximate.", "A shell's centre is the mean energy of the middle 80% of its filled states, over all its element's atoms, and its marks are the means around their 10% and 90% points. Its count includes its share of the bonds, so a formally empty shell has one too.", "Energies are from the Fermi level, and states are counted down to −12 eV, or −17 for Nd 5d and Si 3p. A shell may have gaps between its marks, so its centre is a mean and needn't be a level. Weight in a distant band can pull a mark far out, and the centre too.", "Densities of states are of both spins, and are converged to about 5%, except beside narrow peaks and in dips. Those at the Fermi level are averaged over about 0.1 eV, so beside a steep edge they take in its tail.", "The rest of the states lies in shells that aren't named, such as most elements' outer s, or in no orbital, as between the atoms. Most metals' empty p shells aren't projected on, so their neighbours' counts and shares take in part of that weight.", "The d shell of Nd is wide enough to take in part of the neighbours' states, so its weight in the filled states and at the Fermi level can be too high.", "The remaining notes are on the crystal's structure and ground state.", "Nd is calculated as trivalent, with its 4f electrons held in the core, so their moment and levels are left out. Its PAW file is pslibrary's, regenerated with an added f projector that was set by agreement with VASP."], "caution": "The crystal's structure or ground state is in some doubt; see the notes after the results.", "values": {"filled_shells": {"Nd 5d": {"electrons_per_atom": 2.3, "centre_eV": -2.54, "lower_mark_eV": -7.6, "upper_mark_eV": -0.4}, "Ru 4d": {"electrons_per_atom": 7.5, "centre_eV": -2.77, "lower_mark_eV": -5.4, "upper_mark_eV": -0.9}, "Si 3p": {"electrons_per_atom": 2.7, "centre_eV": -3.49, "lower_mark_eV": -6.9, "upper_mark_eV": -1.1}}, "states_at_the_fermi_level_per_eV_per_atom": 0.39, "mean_states_per_eV_per_atom_in_ranges_from_the_fermi_level": {"−1.5 to 0 eV": 0.57, "−0.3 to 0 eV": 0.41, "0 to 0.3 eV": 0.3, "0 to 1.5 eV": 0.43}, "shares_at_the_fermi_level_percent": {"Nd 5d": 36, "Ru 4d": 29, "Si 3p": 27, "the rest": 9}, "states_at_the_fermi_level_per_eV_per_atom_of_its_element": {"Nd 5d": 0.55, "Ru 4d": 0.45, "Si 3p": 0.21}}, "structure": {"cell": {"a": 4.474, "b": 4.083, "c": 8.28, "beta": 102.24}, "sites": [["Nd", "2e", 0.0895, 0.25, 0.2016], ["Ru", "2e", 0.3812, 0.25, 0.6121], ["Si", "2e", 0.4628, 0.25, 0.9076], ["Si", "2e", 0.8317, 0.25, 0.5069]], "relaxed_in": "r²SCAN", "starting_structure": "a measured one from the Crystallography Open Database"}, "ground_state": {"method": "r²SCAN", "program": "our DFT code", "energy_above_hull_meV_per_atom": 0, "magnetic_order_without_4f_moments": "none"}, "notes_on_the_results": {"notes": ["Within 1.5 eV of the Fermi level the density of states, per eV and atom and averaged over about 0.1 eV, is highest (0.77) at −1.00 eV. Within 1.5 eV of the Fermi level it is lowest (0.27) at +0.80 eV.", "The remaining notes are on the crystal's structure and ground state.", "Learned potentials relaxed some other structures of this formula and put them higher, and DFT didn't calculate them, so one may still be lower."]}, "run_times": {"this_property": ["Our DFT code, r²SCAN single point with density of states (8 atoms, 360 k-points, 1,920-point k-mesh for the density of states): 32 s on 16 vCPUs (AMD EPYC)."]}}